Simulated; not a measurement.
{"formula": "Ba8RhPd2In", "space_group": "P2/m", "property": "plasma frequency and Fermi velocity", "method": {"name": "r²SCAN", "program": "The DFT code and BoltzTraP2 26.3.1", "known_error": "In our tests on 28 metals, its plasma frequencies missed the measured ones by 13% in the median and were mostly too high, most of all in the magnets Fe and FeSn, at 1.7 and 2.6 times the measured."}, "notes": ["BoltzTraP2 interpolated the bands from 820 irreducible k-points. The sums over the Fermi surface are at 300 K, without spin–orbit coupling. The plasma frequency is Drude's, unscreened. All electrons are taken to have one mean free path λ, which isn't calculated. Correlations that make electrons heavier are left out.", "These are the figures of the magnetic order that is given, and can change much with that order."], "caution": "The crystal's structure or ground state is in some doubt; see the notes after the results.", "values": {"plasma_frequency_eV": 1.53, "rms_fermi_velocity_1e5_m_per_s": 2.72, "resistivity_times_mean_free_path_1e-16_ohm_m2": 60.3, "lowest_plasma_frequency_eV": 1.37, "highest_plasma_frequency_eV": 1.79, "resistivity_times_mean_free_path_along_best_axis_1e-16_ohm_m2": 43.8, "resistivity_times_mean_free_path_along_worst_axis_1e-16_ohm_m2": 79.8, "spin_polarisation_of_current_percent": -6}, "structure": {"cell": {"a": 7.566, "b": 9.809, "c": 7.626, "beta": 91.48}, "sites": [["Ba", "2m", 0.2755, 0, 0.6914], ["Ba", "2n", 0.2966, 0.5, 0.6612], ["Ba", "4o", 0.2179, 0.2212, 0.181], ["Rh", "1a", 0, 0, 0], ["Pd", "2l", 0.5, 0.2418, 0.5], ["In", "1b", 0, 0.5, 0]], "relaxed_in": "r²SCAN", "starting_structure": "a calculated one from the Alexandria database"}, "ground_state": {"method": "r²SCAN", "program": "dft", "energy_above_hull_meV_per_atom": 68, "magnetic_order": "ferromagnetic", "kind_of_order_is_decided_in_this_method": false}, "notes_on_the_results": {"notes": ["The plasma frequency is 1.79 eV along b, 1.40 at 11° from [101] and 1.37 at 11° from [10−1], with a root mean square of 1.53.", "The resistivity times λ is 43.8 × 10⁻¹⁶ Ω m² along b, 69.3 at 3° from [101] and 79.8 at 3° from [10−1], with a harmonic mean of 60.3.", "The mean plasma frequency is 1.05 eV for the majority spin and 1.11 eV for the minority spin, which add in squares. In these sums the two spins have 0.25 and 0.33 states per eV and atom, with root-mean-square velocities of 2.85 and 2.62 × 10⁵ m/s. With one relaxation time, the current's spin polarisation is 6%, in favour of the minority spin.", "The remaining notes are on the crystal's structure and ground state.", "The magnetic order is undecided, since no order with opposed spins was tried. DFT often gives a metal weak moments that the real one lacks, so this one's may not be real."]}, "run_times": {"this_property": ["r²SCAN single point with band energies, 8 runs (12 atoms, 160 k-points, spin-polarised): from 76 s (bands at 125 k-points) to 3.2 min (bands at 320 k-points) on 16 vCPUs (AMD EPYC), summing to 16 min.", "BoltzTraP2, band interpolation and Boltzmann transport, 4 runs (12 atoms): from 3 s (11 bands, 48 irreducible k-points) to 5 s (12 bands, 820 irreducible k-points) on 4 vCPUs (Intel Xeon), summing to 14 s.", "Together these used 4.4 vCPU-hours."]}}